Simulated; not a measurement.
{"formula": "La3Al9Ge2", "space_group": "Immm", "property": "relaxed structure and formation energy", "method": {"name": "r²SCAN", "program": "dft", "known_error": "On alloys and other crystals with few anions or none in our tests, it missed measured formation enthalpies by 0.05 eV per atom and volumes by 1.5% on average. Its competing phases and elements may have used any of our builds. Put on one zero, their energies agreed within 0.13 meV per atom in nine of ten, but about one magnetic run in fifty ended in another state."}, "notes": ["A learned potential took the relaxation's first steps, and DFT finished it. No distortion of lower symmetry was looked for, except any that an order of spins or orbitals brings, so the crystal may be unstable against one.", "The hull is built from a list of measured and predicted phases of these elements, in the same method. Most of those were relaxed by a learned potential and then loosely by DFT, which in a few left the potential's cell as it was.", "The states at the Fermi level are averaged over about 0.1 eV.", "A label such as La1 counts that element's sites, in the structure's order.", "The formation energy is relative to double hcp La, fcc Al and diamond Ge.", "Our list of phases has no other structure of this formula, so none was compared."], "values": {"formation_energy_eV_per_atom": -0.373, "energy_above_hull_meV_per_atom": 109, "cohesive_energy_eV_per_atom": 4.08, "band_gap_eV": 0.0, "states_at_fermi_level_per_eV_per_atom": 0.38, "unenhanced_sommerfeld_coefficient_mJ_per_K2_per_mol_of_atoms": 0.9, "density_g_per_cm3": 4.52, "volume_Å3_per_atom": 21.13, "magnetic_order": "none", "dimensions_of_bonding": 3, "is_polar": false, "nearest_neighbours_Å": {"Al–Ge": 2.61, "Al–Al": 2.66, "La–Ge": 3.25, "La–Al": 3.26}, "neighbours": {"La1": "12 Al (4 at 3.26 and 8 at 3.42 Å) and 4 Ge at 3.57 Å", "La2": "2 Ge at 3.25 Å and 14 Al at 3.26 to 3.64 Å", "Al1": "4 Al at 2.92 Å, 4 Ge at 3.16 Å and 4 La at 3.30 Å [cuboctahedron]", "Al2": "4 Al (2 at 2.67, 1 at 2.72 and 1 at 2.92 Å), 2 Ge at 2.92 Å and 4 La (3 at 3.26 and 1 at 3.57 Å)", "Al3": "1 Ge at 2.61 Å, 4 Al (1 at 2.66, 2 at 2.67 and 1 at 2.72 Å) and 5 La (2 at 3.30, 2 at 3.42 and 1 at 3.64 Å)", "Ge": "8 Al (2 at 2.61, 4 at 2.92 and 2 at 3.16 Å) and 4 La (2 at 3.25 and 2 at 3.57 Å)"}, "lowest_mixture_of_other_formulas": [{"formula": "LaAlGe", "space_group": "I4_1md", "share_of_atoms": 0.429, "formation_energy_eV_per_atom": -0.803, "structure_is_from": "the Materials Project"}, {"formula": "La3Al11", "space_group": "Immm", "share_of_atoms": 0.333, "formation_energy_eV_per_atom": -0.414, "structure_is_from": "the Materials Project"}, {"formula": "Al", "share_of_atoms": 0.238}], "energy_above_that_mixture_meV_per_atom": 109}, "structure": {"cell": {"a": 4.542, "b": 9.923, "c": 13.128}, "sites": [["La", "2a", 0, 0, 0], ["La", "4i", 0, 0, 0.3179], ["Al", "2d", 0.5, 0, 0.5], ["Al", "8l", 0, 0.2714, 0.1396], ["Al", "8l", 0, 0.366, 0.334], ["Ge", "4h", 0, 0.222, 0.5]], "relaxed_in": "r²SCAN", "before_relaxation": {"source": "a calculated one from the Alexandria database", "space_group": "Immm", "cell": {"a": 4.545, "b": 9.994, "c": 13.124}, "sites": [["La", "2a", 0, 0, 0], ["La", "4i", 0, 0, 0.3176], ["Al", "2d", 0.5, 0, 0.5], ["Al", "8l", 0, 0.2711, 0.1405], ["Al", "8l", 0, 0.3676, 0.3344], ["Ge", "4h", 0, 0.2194, 0.5]]}}, "notes_on_the_results": {"notes": ["No lower state came from starting with parallel or opposed spins."]}, "run_times": {"relaxation_and_ground_state": ["The learned potential PET-MAD, first guess at the structure, which DFT may not use (14 atoms): 10 s on 4 vCPUs (Intel Xeon).", "r²SCAN single point, 4 runs (14 atoms): from 10 s (144 k-points, light settings) to 17 s (45 k-points, spin-polarised) on 4 vCPUs (AMD EPYC), summing to 49 s.", "r²SCAN single point, 9 runs: from 7 s (28 atoms, 72 k-points, spin-polarised, light settings) to 17 s (28 atoms, 96 k-points, spin-polarised, light settings) on 16 vCPUs (AMD EPYC), summing to 97 s.", "r²SCAN relaxation, 2 runs (14 atoms): 12 s (135 k-points, 6 steps) and 16 s (288 k-points, 5 steps) on 16 vCPUs (AMD EPYC).", "r²SCAN single point with band energies (14 atoms, 160 k-points, bands at 148 k-points): 11 s on 16 vCPUs (AMD EPYC).", "Together these used 40 vCPU-minutes."]}}